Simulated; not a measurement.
{"formula": "Cu2TiF8", "space_group": "C2/m", "property": "magnetic ground state among collinear orders", "method": {"name": "r²SCAN", "program": "dft", "known_error": "On insulators without a U in our tests, it told rightly whether a magnet has a net moment or is an antiferromagnet in 124 of 135, missed measured ordered moments by 0.4 μB on average, and gave an order to 9 of 22 that really have none. Its competing phases and elements may have used one too. Put on one zero, their energies agreed within 0.13 meV per atom in nine of ten, but about one magnetic run in fifty ended in another state."}, "notes": ["The moments are spins alone, and a site's is that within a sphere whose radius is about 0.4 of its atom's shortest bond.", "A label such as F1 counts that element's sites, in the structure's order."], "caution": "Some of these results are doubtful; see the notes after them.", "structure": {"cell": {"a": 8.705, "b": 6.669, "c": 4.485, "beta": 92.47}, "sites": [["Cu", "4i", 0.3816, 0, 0.7402], ["Ti", "2a", 0, 0, 0], ["F", "4i", 0.165, 0, 0.7388], ["F", "4i", 0.406, 0, 0.2535], ["F", "8j", 0.1047, 0.1985, 0.221]], "relaxed_in": "r²SCAN", "starting_structure": "a calculated one from the Alexandria database"}, "values": {"magnetic_order": "antiferromagnetic", "kind_of_order_is_decided_in_this_method": true, "net_moment_μB_per_formula_unit": 0.0, "site_moments_μB": {"Cu": [0.77, -0.77], "F1": [0.03, -0.03], "F2": [0.1, -0.1]}, "list_of_orders": [{"order": "the ground state's order (spins opposed in none of the Cu–Cu pairs at 3.04 Å, none at 4.48 Å and half at 4.54 Å)", "energy_meV_per_magnetic_atom": -0.7}, {"order": "spins opposed in none of the Cu–Cu pairs at 3.04 Å, none at 4.48 Å and all at 4.54 Å", "energy_meV_per_magnetic_atom": -0.1}, {"order": "parallel spins", "energy_meV_per_magnetic_atom": 0}, {"order": "spins opposed in all of the Cu–Cu pairs at 3.04 Å, none at 4.48 Å and all at 4.54 Å", "energy_meV_per_magnetic_atom": 0.6}, {"order": "spins opposed in half of the Cu–Cu pairs at 3.04 Å, all at 4.48 Å and none at 4.54 Å", "energy_meV_per_magnetic_atom": 1.8}]}, "ground_state": {"method": "r²SCAN", "program": "dft", "energy_above_hull_meV_per_atom": 47}, "notes_on_the_results": {"notes": ["By their coarse meshes of k-points, the list's energies can be several meV off.", "Spins are parallel out to 4.48 Å, and opposed in half of the Cu–Cu pairs at 4.54 Å and in half at 4.72 Å. The spins form (110) layers 1.2 to 4.0 Å apart, two up and two down. The pairs that F bridges at over 140° are Cu–F–Cu at 4.48 Å (169°), all parallel.", "This is the lowest state found from 13 collinear starts. The list's distances and energies, per Cu, are from rougher runs with fewer k-points, on the structure relaxed from parallel spins. With the full k-points, and relaxed only where that promised a gain, this state lies 0.7 meV per Cu below parallel spins. Relaxing this order promised next to no gain, so its structure is the one to which the parallel start relaxed. The list leaves out further states, from +1.0 up.", "Without a U, the gap in r²SCAN of a compound with moments on an open d shell can be several times too narrow."]}}